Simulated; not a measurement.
{"formula": "LaScAs", "space_group": "I4/mmm", "property": "a calculation that gave no result", "of": {"calculation": "the spins' linear response", "settings": {"transition": "Néel", "functional": "r2SCAN"}}, "method": {"name": "the spins' linear response, for the crystal as relaxed in r²SCAN+rVV10", "program": "dft"}, "notes": ["The remaining notes are on the crystal's structure and ground state.", "r²SCAN+rVV10 can give a metal moments that are too large, or that the real one lacks, and can choose the wrong order."], "caution": "The crystal's structure or ground state is in some doubt; see the notes after the results.", "structure": {"cell": {"a": 4.321, "c": 15.989}, "sites": [["La", "4e", 0, 0, 0.1765], ["Sc", "4c", 0, 0.5, 0], ["As", "4e", 0, 0, 0.3801]], "relaxed_in": "r²SCAN+rVV10", "starting_structure": "a calculated one from the Alexandria database"}, "ground_state": {"method": "r²SCAN+rVV10", "program": "dft", "energy_above_hull_meV_per_atom": 28, "magnetic_order": "antiferromagnetic", "kind_of_order_is_decided_in_this_method": false}, "notes_on_the_results": {"notes": ["The calculation in r²SCAN gave no ordering temperature. The response couldn't be completed, as happens where a moment dies on the finer mesh or the state is unstable, so there are no values.", "The remaining notes are on the crystal's structure and ground state.", "The magnetic order is undecided, since the lowest states are too close to rank with confidence."]}, "run_times": {"this_calculation": ["r²SCAN single point (12 atoms, 50 k-points, spin-polarised, light settings): 9 s on 4 vCPUs (Intel Xeon).", "r²SCAN single point with exchange couplings, stopped by an error (12 atoms, 288 k-points, spin-polarised): 2.9 min on 16 vCPUs (AMD EPYC).", "Together these used 47 vCPU-minutes."]}}